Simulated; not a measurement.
{"formula": "LuScIn", "space_group": "P6_3/mmc", "property": "magnetic ground state among collinear orders", "method": {"name": "r²SCAN", "program": "dft", "known_error": "On metals with no moment on V to Ni or in an f shell in our tests, it told rightly whether a magnet has a net moment or is an antiferromagnet in 4 of 7, gave moments to 7 of 18 that have no magnetic order, and made weak magnets' moments several times too large. Its competing phases and elements may have used any of our builds. Put on one zero, their energies agreed within 0.13 meV per atom in nine of ten, but about one magnetic run in fifty ended in another state."}, "notes": ["The moments are spins alone, and a site's is that within a sphere whose radius is about 0.4 of its atom's shortest bond.", "The polarisation is averaged over about 0.1 eV."], "caution": "Some of these results are doubtful; see the notes after them.", "values": {"magnetic_order": "ferromagnetic", "kind_of_order_is_decided_in_this_method": false, "net_moment_μB_per_formula_unit": 0.77, "magnetisation_T": 0.12, "site_moments_μB": {"Lu": 0.21, "Sc": 0.26, "In": -0.04}, "spin_polarisation_at_fermi_level_percent": 65, "list_of_orders": [{"order": "parallel spins", "energy_meV_per_magnetic_atom": 0}, {"order": "spins opposed in none of the Lu–Sc pairs at 3.37 Å and 1/3 of the Lu–Lu pairs at 5.11 Å (0.3 μB on only half of the Sc)", "energy_meV_per_magnetic_atom": 3.3}, {"order": "no moments", "energy_meV_per_magnetic_atom": 8.7}]}, "structure": {"cell": {"a": 5.107, "c": 6.492}, "sites": [["Lu", "2a", 0, 0, 0], ["Sc", "2c", "1/3", "2/3", 0.25], ["In", "2d", "1/3", "2/3", 0.75]], "relaxed_in": "r²SCAN", "starting_structure": "a calculated one from the Open Quantum Materials Database"}, "ground_state": {"method": "r²SCAN", "program": "dft", "energy_above_hull_meV_per_atom": 0}, "notes_on_the_results": {"notes": ["By their coarse meshes of k-points, the list's energies can be several meV off.", "The magnetic order is undecided, since the lowest states are too close to rank with confidence. One of them has opposed spins and no net moment, and the values are for another. DFT often gives a metal weak moments that the real one lacks, so this one's may not be real.", "This is the lowest state found from ten collinear starts. The list's distances and energies, per Lu or Sc atom, are from rougher runs with fewer k-points, on the structure relaxed from parallel spins. With the two compared states relaxed and with the full k-points, the best other state (spins opposed in 1/6 of the Lu–Sc pairs at 3.37 Å and 1/3 of Lu–Lu at 5.11 Å) lies 1.9 meV per Lu or Sc atom higher."]}}